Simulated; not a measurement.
{"what": "the C 1s XPS line, atom by atom", "series": ["the C 1s line in this stack, by the atom's bonds and depth, with typical atoms of the commonest and the most unlike bondings"], "stack": "monoclinic HfO₂(001) between Ti₃AlC(001) electrodes", "model": "The clean cell has 276 atoms and an area of 132 Å², with sides of 11.5 and 11.6 Å. It repeats the electrode and the oxide with no vacuum, so it's a shorted capacitor with two interfaces, whose outer planes of metal are 18.8 Å apart. The electrode is 5 atomic planes of cubic antiperovskite Ti₃AlC(001), ending in its planes of Ti and Al, as a stand-in for TiAlC. It's strained by −1.7% and −3.0% in the plane, to fit the oxide, which has r²SCAN's lattice. The oxide has its exact formula, with no further oxygen for the electrode. From interface 1 to 2, its planes of 10 cations have 10, 20, 20, 20, 20, 20 and 10 O atoms before, between and after them. The learned potential PET-MAD annealed its faces from 2200 K, with springs that kept the electrode whole and the layers from mixing. r²SCAN took the lowest of 2 such stacks, tried 14 local disturbances on it (none of the last round lowered it by over 0.06 eV), and relaxed its atoms and period. It is one model, and a real interface has many structures.", "method": "XPS binding energies by ΔSCF in VASP 6.6.1, with plane waves to 420 eV and PAW potentials, in the meta-GGA r²SCAN, the meta-GGA LAK and the GGA PBEsol, each self-consistent. A binding energy is the total energy with one core electron taken from one atom, less the ground state's, with the atoms held. The valence electrons relax about the hole. The hole is spherical and has no spin, and the other core electrons are frozen, so there are no multiplets, spin–orbit splittings, satellites or widths. The structures were relaxed beforehand in our DFT code's r²SCAN. The runs have the one k-point (¼, ¼, 0), 0.2 eV of Gaussian smearing and no spin. The electron goes to the Fermi level, so the cell stays neutral. The hole's periodic images are removed by this study's own model of a Gaussian charge between grounded plates, with the oxide's calculated optical permittivity. The metal's electrons screen the hole, partly on its own atom, whose gain is counted in the bands within about 1 eV of the Fermi level. Holes are made only in the metal and within about 5.5 Å of it, since in so small a cell a further one and its images can pull the oxide's conduction band down to the Fermi level. The PAW files are Al_GW, C, Hf_sv_GW, O and Ti_sv. Where mixing didn't settle, a run went on by direct minimisation, and any error from FEXCP is that first try's.", "known_errors": "Against measurements, this study's HSE06 values (r²SCAN's at metals) were off on average by 0.32 eV (28.4%) in 55 shifts of atoms at interfaces or defects (with the right sign in 50 of the 51 of 0.3 eV or more), 0.33 eV (12.1%) in 16 shifts between layers (with the right sign in 16 of the 16 of 0.3 eV or more) and 0.42 eV (42% of a typical shift of 1 eV) in 38 lines counted from another element's or from a metal's Fermi level. Our marks are 25% with nine right signs in ten for each of the first two groups, and 0.5 eV for the third. By those, the first misses. Without GeO₂'s values, whose miss led us to change Ge's PAW file, the first group was 0.29 eV (26.6%) off, and the first misses. 49 more measured values have no calculated one. A measured peak's assignment to a bonding is itself often inferred, and some were measured on another shell, as Ga's and Ge's 3d. As a test of the frozen core, HSE06's shifts between gas molecules were set against all-electron ΔSCF in PySCF: C 1s was, on average over 6 shifts, 0.09 eV (2%) off, mostly too large. The oxide's binding energies include this model's interface dipole, and are probably too high: against 18 measurements, such stacks' barriers for electrons in our DFT code's HSE06 were 0.8 eV off on average (25%) with oxidised interfaces and 1.3 eV (42%) with stoichiometric ones, mostly too low. In r²SCAN, in two stacks on Ru, a 4 × 4 mesh of k-points lowered the metal's line by 0.12 to 0.13 eV, which can be most of a metal atom's shift, and six of the oxide's by up to 0.06 eV (6% of a shift of 1 eV). In four stacks, twice the area moved eight of the oxide's lines by −0.07 to +0.12 eV. It raised most those whose hole draws part of an electron into the oxide, as happens where the barrier is low. ", "notes": ["With spin, our DFT code's r²SCAN gives some of the clean stack's atoms moments of up to 0.7 μB, which these runs lack."], "conventions": "A shift is positive where the binding energy is higher, and counts from a layer's mean line in the clean stack: C 1s from that of the electrode. A mean line is that of the layer's regular inner atoms, with their mean initial state and the mean screening of up to three of them. In the oxide they are those 3 to 5.5 Å from the metal, which screens them more than it would a thick film, and so unevenly that this zero is uncertain by a few tenths of an eV. A shift's initial-state part is that of the core's Kohn–Sham level in the ground state, and its final-state part is the rest, which comes from how the hole is screened. Each binding energy is calculated as a difference from the same line in a gas, and put on an absolute scale by the measured C 1s at 290.91 eV in CH₄ (as given in Huang, J. Chem. Theory Comput., 20, 7990, 2024). A shift uses no measured value. Bader charges are our DFT code's, in r²SCAN, without the hole. Atoms keep their numbers in the clean stack. A depth counts from the plane that divides two layers, which an interface's own atoms can lie on either side of.", "mean_lines": [{"line": "C 1s", "layer": "electrode", "inner_atoms": 16, "of_which_a_hole_counts_in_the_mean": 1, "shift_eV": "the zero", "C 1s binding energy from the Fermi level, eV": {"r²SCAN": 281.98, "LAK": 282.0, "PBEsol": 282.34}, "standard_deviation_of_their_initial_state_shifts_in_PBEsol_eV": 0.04}], "atoms_with_a_hole": [{"atom": "C76", "place": "2.0 Å into the electrode from the electrode's outer plane at interface 1", "bonds_angstrom": {"Ti60": 2.021, "Ti75": 2.026, "Ti57": 2.05, "Ti74": 2.062, "Ti52": 2.103, "Ti92": 2.148}, "bader_charge": -2.3, "C 1s shift, eV": {"r²SCAN": 0.02, "LAK": 0.02, "PBEsol": 0.02}, "parts_of_PBEsol's_shift_eV": {"initial_state": 0.02, "final_state": 0.0}, "C 1s binding energy from the Fermi level, eV": {"r²SCAN": 282.0, "LAK": 282.02, "PBEsol": 282.36}}], "PBEsol's initial-state shifts of all the C atoms, with no hole": [{"layer": "electrode", "bonded_to": "six Ti", "atoms": 16, "mean_eV": 0.0, "range_eV": [-0.07, 0.09]}], "median minutes for one hole on 32 CPUs, with each functional starting from the last one's orbitals": {"PBEsol": 14.7, "r²SCAN": 10.0, "LAK": 10.6}, "run_times": ["single points of the ground state in VASP, in PBEsol, then r²SCAN, then LAK (276 atoms): 4,278 s on 32 vCPUs (Intel Xeon).", "single points with a core hole in VASP, in PBEsol, then r²SCAN, then LAK (276 atoms): 2,118 s on 32 vCPUs (AMD EPYC)."]}